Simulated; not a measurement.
{"subject": "Diffusion of Cl in place of Si, with one Si vacancy, along the coincidence interface of Si-terminated CoSi2(111) with Ta-terminated WC-type TaN(0001)", "series": ["Vacancies, alone or with a guest, diffusing along the coincidence interface of Si-terminated CoSi2(111) with Ta-terminated WC-type TaN(0001), in which the moving element changes", "Diffusion of Cl in place of Si, with one Si vacancy, along interfaces of CoSi2 (fluorite), in which the liner or cap changes"], "method": "Plane-wave PAW r²SCAN, at a cutoff of 510 eV, with no spin–orbit coupling, zero-point energy, tunnelling or entropy. The periodic cell has 189 sites and one defect, 9.9 Å from its images. Its size is fixed, as are the atoms at its second interface, 15.5 Å away through the CoSi2 and 11.0 Å on the other side. The perfect crystal's cell has 96 sites, and meshes that are about as dense. A learned potential proposed the defect's forms and the hops between them, some of several atoms at once, from 4.5 Å into the CoSi2, where heights are negative, to 1.0 Å beyond the interface. The guest wasn't tried on the sites of the TaN or inside that, where it may lie lower. An optimiser of ours then relaxed on r²SCAN's forces the forms that might be lowest, and the forms and saddles of the lowest routes, aiming at 0.03 eV/Å, on 4 k-points and with a Gaussian smearing of 0.25 eV. Those runs had no spin. It passed by those of the host's hops that the potential, corrected by the case's DFT results, put about 0.3 eV or more under their route's top. For some lesser hop it found only a path that stays under the route's top, and no saddle. Hops in which atoms pass from site to site in a ring round the cell, or that take an antisite about half its width from the rest of the defect, were left out. Each relaxed hop was traced from end to end, in steps that move no atom by more than about 1 Å, so a short one may have no points but its ends and its top. No frequencies were calculated. Each energy is a single point on 24 k-points, with a search for lower electronic states, extrapolated from a smearing of 0.15 eV. There the program solves a few k-points and interpolates to the rest, and the search's trials take a coarser mesh. The other methods are such single points on r²SCAN's deciding structures, on 24 k-points, scaled to their own volume of CoSi2: PBEsol (480 eV, lengths × 0.9993) and RPBE (480 eV, lengths × 1.0144). Lengths, charges and moments are r²SCAN's. A route is a chain of hops that carries Cl on without end, at least partly along the named direction, and its migration barrier is its highest point over that defect's lowest form. A guest and its vacancy or extra atom travel together, within about half the cell's width, so routes on which they part are left out. Of the host's atoms only Si was sent from site to site, so forms and routes with antisites weren't sought, though any that turned up count. They could raise or lower the barrier. Each migration barrier counts from the lowest state in its own cell, so where the interface binds the mover it can have a higher one than the crystal and still carry more.", "known_errors": "In random cases without a gap, a second search, twice as hard and on another potential, changed the easiest direction's value by 0.03 eV on average (2% of the mean value), and by over 0.1 eV in 4 of 32, and the other direction's by 0.02 eV on average (1% of the mean value), and by over 0.1 eV in 3 of 32. In tests, mostly of metals' grain boundaries, a new search in a cell of about twice the area changed the easiest direction's value by 0.15 eV on average (8% of the mean value), and by over 0.1 eV in 7 of 12, and the other direction's by 0.13 eV on average (6% of the mean value), and by over 0.1 eV in 3 of 11. One ordered boundary or interface at 0 K isn't a real one, which is more disordered and has many routes. ", "lab_check": "This sort missed its lab check, of activation energies along wires' interfaces. Differences between liners or caps were off by 0.39 eV, or 128% of their measured size. Real liners and caps are often amorphous, and ours are crystals.", "clean_interface": {"method": "r²SCAN", "surface_cells_of_wire_and_partner": [7, 12], "angle_between_their_shortest_lattice_vectors_deg": 10.9, "wire_strain_percent": 0, "partner_principal_strains_percent": [-2.2, -2.2], "wire_thickness_A": 15.5, "partner_thickness_A": 11.0, "wire_atoms_in_a_full_layer": 21, "wire_atoms_added_at_the_interface": 0, "wires_outer_layers": [{"atoms": 21, "spacing_from_the_partners_first_layer_A": 2.78}], "pairs_across_the_interface": {"Co-N": {"shortest_A": 3.96}, "Co-Ta": {"shortest_A": 2.75, "within_3.55_A": {"pairs_per_nm2": 21.0, "mean_A": 3.06}}, "Si-N": {"shortest_A": 3.57}, "Si-Ta": {"shortest_A": 2.42, "within_3.37_A": {"pairs_per_nm2": 25.7, "mean_A": 2.79}}}, "a_layer_of_the_wire": "It has 3 planes, over which its values are means. The outermost plane is 2.15 Å from the partner's first layer.", "work_of_separation_J_m2": 3.88, "work_of_parting_one_layer_within_the_wire_J_m2": 2.96, "found_by": "learned potentials' searches over translations and the number of the wire's formula units, with the lowest forms relaxed in r²SCAN. The orientation and termination were chosen, and the interface was kept sharp."}, "doubts": ["Some of these results are doubtful; see the notes after them."], "in_the_perfect_crystal": [{"defect": "Cl in place of Si, with one Si vacancy", "searched": {"PET-MAD": {"starts": 99, "forms": 7, "paths": 13}, "r²SCAN": {"forms": 2, "paths": 2}}, "forms": [{"form": "A", "Cl": {"neighbours_A": {"Co": [2.23, 2.23, 2.28, 2.29]}, "next_atom_beyond_those_A": 2.8, "Voronoi_volume_A3": 15.2, "from_the_nearest_Si_site_A": 0.17, "Bader_charge_e": -0.57}, "emptiest_Si_site_before_it_was_emptied": {"neighbours_A": {"Co": [2.3, 2.3, 2.3, 2.3], "Si": [2.66, 2.66, 2.66, 2.66, 2.66, 2.66]}, "next_atom_beyond_those_A": 3.76, "Voronoi_volume_A3": 13.5}, "nearest_atom_to_that_site_now_A": 2.15, "Cl_to_that_A": 2.49, "over_the_lowest_form_eV": {"r²SCAN": 0.0}}, {"form": "B", "Cl": {"neighbours_A": {"Co": [2.25, 2.25, 2.26, 2.29], "Si": [2.78, 2.78, 2.79, 2.79, 2.82, 2.82]}, "next_atom_beyond_those_A": 3.69, "Voronoi_volume_A3": 14.3, "from_the_nearest_Si_site_A": 0.04, "Bader_charge_e": -0.56}, "emptiest_Si_site_before_it_was_emptied": {"neighbours_A": {"Co": [2.3, 2.3, 2.3, 2.3], "Si": [2.66, 2.66, 2.66, 2.66, 2.66, 2.66]}, "next_atom_beyond_those_A": 3.76, "Voronoi_volume_A3": 13.5}, "nearest_atom_to_that_site_now_A": 2.15, "Cl_to_that_A": 3.72, "over_the_lowest_form_eV": {"r²SCAN": 0.71}}], "main_hops": [{"hop": 1, "between_forms": ["A", "A"], "atoms_that_move_A": [["Cl", 2.32]], "Cl_at_the_top": {"neighbours_A": {"Co": [2.13, 2.14]}, "next_atom_beyond_those_A": 2.81, "Voronoi_volume_A3": 17.0, "Bader_charge_e": -0.58}, "top_over_its_two_ends_eV": {"r²SCAN": [1.04, 1.04]}, "top_over_the_lowest_form_eV": {"r²SCAN": 1.04}}, {"hop": 2, "between_forms": ["A", "B"], "atoms_that_move_A": [["Si", 2.77]], "Si_at_the_top": {"neighbours_A": {"Co": [2.13, 2.17]}, "next_atom_beyond_those_A": 2.52, "Voronoi_volume_A3": 15.4, "Bader_charge_e": 0.69}, "top_over_its_two_ends_eV": {"r²SCAN": [1.94, 1.23]}, "top_over_the_lowest_form_eV": {"r²SCAN": 1.94}}], "lowest_route_in_any_direction": {"hops_in_a_repeat": 6, "repeat_A": 3.76, "highest_hop": 2, "migration_barrier_eV": {"r²SCAN": 1.94, "PBEsol": 1.72, "RPBE": 1.61}}}], "at_the_interface": [{"defect": "Cl in place of Si, with one Si vacancy", "searched": {"PET-MAD": {"starts": 686, "forms": 512, "paths": 483}, "r²SCAN": {"forms": 82, "paths": 32, "further_tops_looked_at": 25}}, "forms": [{"form": "A", "Cl": {"height_A": -0.79, "neighbours_A": {"Co": [2.13, 2.23], "Ta": [2.36, 2.55, 2.68]}, "next_atom_beyond_those_A": 3.07, "Voronoi_volume_A3": 15.7, "from_the_nearest_Si_site_A": 1.0, "Bader_charge_e": -0.76}, "emptiest_Si_site_before_it_was_emptied": {"height_A": -2.48, "neighbours_A": {"Co": [2.24, 2.28, 2.34, 2.52], "Si": [2.39, 2.59, 2.6, 2.67, 2.71, 2.72]}, "next_atom_beyond_those_A": 3.73, "Voronoi_volume_A3": 13.1}, "nearest_atom_to_that_site_now_A": 2.02, "Cl_to_that_A": 2.02, "over_the_lowest_form_eV": {"r²SCAN": 0.0}}, {"form": "B", "Cl": {"height_A": -0.77, "neighbours_A": {"Co": [2.15, 2.26], "Ta": [2.36, 2.53, 2.65]}, "next_atom_beyond_those_A": 3.11, "Voronoi_volume_A3": 15.6, "from_the_nearest_Si_site_A": 1.03, "Bader_charge_e": -0.77}, "emptiest_Si_site_before_it_was_emptied": {"height_A": -2.48, "neighbours_A": {"Co": [2.24, 2.28, 2.34, 2.52], "Si": [2.39, 2.59, 2.6, 2.67, 2.71, 2.72]}, "next_atom_beyond_those_A": 3.73, "Voronoi_volume_A3": 13.1}, "nearest_atom_to_that_site_now_A": 2.03, "Cl_to_that_A": 2.03, "over_the_lowest_form_eV": {"r²SCAN": 0.02}}, {"form": "C", "Cl": {"height_A": -0.7, "neighbours_A": {"Co": [2.17, 2.29], "Ta": [2.41, 2.46, 2.54], "Si": [2.78]}, "next_atom_beyond_those_A": 3.02, "Voronoi_volume_A3": 14.9, "from_the_nearest_Si_site_A": 0.39, "Bader_charge_e": -0.8, "moment_muB": -0.0}, "emptiest_Si_site_before_it_was_emptied": {"height_A": -1.19, "neighbours_A": {"Co": [2.15, 2.26, 2.28], "Si": [2.39, 2.52, 2.67], "Ta": [2.42]}, "next_atom_beyond_those_A": 3.28, "Voronoi_volume_A3": 13.6}, "nearest_atom_to_that_site_now_A": 0.91, "Cl_to_that_A": 3.81, "host_atoms_well_off_their_sites": 1, "over_the_lowest_form_eV": {"r²SCAN": 0.26}}, {"form": "D", "Cl": {"height_A": -0.56, "neighbours_A": {"Co": [2.1, 2.64], "Ta": [2.28, 2.43, 2.45], "Si": [2.53]}, "next_atom_beyond_those_A": 3.13, "Voronoi_volume_A3": 14.6, "from_the_nearest_Si_site_A": 1.15, "Bader_charge_e": -0.86, "moment_muB": 0.0}, "emptiest_Si_site_before_it_was_emptied": {"height_A": -1.04, "neighbours_A": {"Co": [2.22, 2.3, 2.32], "Si": [2.56, 2.66, 2.71], "Ta": [2.56, 2.76, 2.77]}, "next_atom_beyond_those_A": 3.42, "Voronoi_volume_A3": 14.0}, "nearest_atom_to_that_site_now_A": 0.85, "Cl_to_that_A": 2.92, "host_atoms_well_off_their_sites": 1, "over_the_lowest_form_eV": {"r²SCAN": 1.9}}], "main_hops": [{"hop": 1, "between_forms": ["one that isn't listed", "one that isn't listed"], "atoms_that_move_A": [["Si", 2.58]], "Si_at_the_top": {"height_A": -3.16, "neighbours_A": {"Co": [2.1, 2.19]}, "next_atom_beyond_those_A": 2.64, "Voronoi_volume_A3": 16.4, "Bader_charge_e": 0.66}, "top_over_the_lowest_form_eV": {"r²SCAN": 2.79}}, {"hop": 2, "between_forms": ["one that isn't listed", "one that isn't listed"], "atoms_that_move_A": [["Si", 2.46], ["Co", 0.9]], "Si_at_the_top": {"height_A": -0.85, "neighbours_A": {"Co": [2.17, 2.31, 2.53], "Si": [2.18], "Ta": [2.52, 2.52]}, "next_atom_beyond_those_A": 2.75, "Voronoi_volume_A3": 14.0, "moment_muB": -0.03}, "top": "Its higher end, as no barrier was found between the two.", "top_over_the_lowest_form_eV": {"r²SCAN": 2.8}}, {"hop": 3, "between_forms": ["one that isn't listed", "one that isn't listed"], "atoms_that_move_A": [["Si", 1.41], ["Co", 1.38]], "Si_at_the_top": {"height_A": -0.85, "neighbours_A": {"Co": [2.17, 2.3, 2.52], "Si": [2.18], "Ta": [2.51, 2.52]}, "next_atom_beyond_those_A": 2.74, "Voronoi_volume_A3": 13.8, "moment_muB": -0.03}, "top_over_the_lowest_form_eV": {"r²SCAN": 2.81}}, {"hop": 4, "between_forms": ["C", "D"], "atoms_that_move_A": [["Cl", 2.99], ["Co", 1.35], ["Co", 1.22]], "Cl_at_the_top": {"height_A": -0.53, "neighbours_A": {"Co": [2.07, 2.51], "Ta": [2.27, 2.39, 2.54], "Si": [2.37]}, "next_atom_beyond_those_A": 2.98, "Voronoi_volume_A3": 13.6, "Bader_charge_e": -0.98}, "top_over_its_two_ends_eV": {"r²SCAN": [2.65, 1.0]}, "top_over_the_lowest_form_eV": {"r²SCAN": 2.91}}], "lowest_route_along_[-101]": {"hops_in_a_repeat": 30, "repeat_A": {"[-101]": 9.4, "[1-21]": 3.25}, "highest_hop": 4, "migration_barrier_eV": {"r²SCAN": 2.91, "PBEsol": 2.76, "RPBE": 2.69}}, "lowest_route_along_[1-21]": {"hops_in_a_repeat": 30, "repeat_A": {"[-101]": 9.4, "[1-21]": 3.25}, "highest_hop": 4, "migration_barrier_eV": {"r²SCAN": 2.91, "PBEsol": 2.76, "RPBE": 2.69}}}], "result": {"in the perfect crystal": {"migration_barrier_eV": {"r²SCAN": 1.94, "PBEsol": 1.72, "RPBE": 1.61}}, "along [-101]": {"migration_barrier_eV": {"r²SCAN": 2.91, "PBEsol": 2.76, "RPBE": 2.69}}, "along [1-21]": {"migration_barrier_eV": {"r²SCAN": 2.91, "PBEsol": 2.76, "RPBE": 2.69}}, "segregation_energy_eV_negative_if_bound": {"r²SCAN": -1.89, "PBEsol": -1.87, "RPBE": -1.61}, "easiest_top_over_the_lowest_state_in_the_perfect_crystal_eV": {"r²SCAN": 1.01, "PBEsol": 0.89, "RPBE": 1.08}, "easiest_direction_less_the_perfect_crystal_eV": {"r²SCAN": 0.97, "PBEsol": 1.04, "RPBE": 1.08}, "agreement": "The methods agree on the sign. In r²SCAN, PBEsol and RPBE the migration barrier is higher along the interface. They span 0.11 eV, or 10% of the largest.", "with_the_segregation_energy_counted": {"about": "That difference plus the segregation energy is the change in the activation energy of the flux that this defect carries, while it's dilute and in equilibrium with the perfect crystal. A strongly bound one soon fills its sites, and then gains less. Another defect may carry more.", "easiest_direction_less_the_perfect_crystal_eV": {"r²SCAN": -0.93, "PBEsol": -0.83, "RPBE": -0.52}, "agreement": "The methods agree on the sign. In r²SCAN, PBEsol and RPBE that flux has a lower activation energy along the interface. They span 0.41 eV, or 44% of the largest."}, "log10_rates": {"about": "The common logarithm of (kT/h) exp(−E/kT), per second, with that migration barrier as E. The prefactor is assumed, and entropies and correlation are left out, so it may be off by a few powers of ten. It's for a defect that is already there.", "at_100_C": {"easiest direction": {"r²SCAN": -26.4, "PBEsol": -24.4, "RPBE": -23.4, "spread": 3.0}, "perfect crystal": {"r²SCAN": -13.3, "PBEsol": -10.3, "RPBE": -8.9, "spread": 4.4}}, "at_400_C": {"easiest direction": {"r²SCAN": -8.6, "PBEsol": -7.5, "RPBE": -7.0, "spread": 1.6}, "perfect crystal": {"r²SCAN": -1.4, "PBEsol": 0.3, "RPBE": 1.1, "spread": 2.5}}}}, "structures": {"of": "Cl in place of Si, with one Si vacancy, at the interface, relaxed in r²SCAN", "cell_A": [[9.3964, 3.255, 0.0], [-7.5171, 6.51, 0.0], [-0.1639, 0.9145, 26.5371]], "interface_at_z_A": 13.27, "symbols": "Co Co Co Co Co Co Co N N N N N N N N N N N N Ta Ta Ta Ta Ta Ta Ta Ta Ta Ta Ta Ta Si Si Si Si Si Si Si Si Si Si Si Si Si Si Co Co Co Co Co Co Co Co Co Co Co Co Co Co Co Co Co Co Co Co Co Co Co Co Co Co Co Co Ta Ta Ta Ta Ta Ta Ta Ta Ta Ta Ta Ta N N N N N N N N N N N N Ta Ta Ta Ta Ta Ta Ta Ta Ta Ta Ta Ta N N N N N N N N N N N N Ta Ta Ta Ta Ta Ta Ta Ta Ta Ta Ta Ta Si Si Si Si Si Si Si Si Si Si Si Si Si Si Si Si Si Si Si Si Si Si Si Si Si Si Si Si Si Si Si Si Si Si Si Si Si Si Si Si Si Si Si Si Si Si Si Si Si Si Si Si Si Si Cl", "lowest_form_A": [[-0.28, 9.35, 25.7], [5.3, 6.03, 25.63], [-5.94, 5.94, 25.7], [-0.35, 2.76, 25.63], [-2.2, 6.02, 25.65], [3.42, 2.76, 26.13], [1.46, 6.03, 25.7], [3.73, 4.38, 21.62], [-0.01, 7.63, 21.68], [0.94, 4.9, 21.61], [1.87, 2.2, 21.62], [-2.83, 8.19, 21.63], [-1.88, 5.46, 21.58], [-0.97, 2.74, 21.58], [-4.71, 6.03, 21.6], [5.61, 6.57, 21.57], [6.53, 3.84, 21.6], [1.85, 9.8, 21.67], [2.8, 7.1, 21.67], [5.26, 4.99, 23.02], [1.55, 8.18, 23.33], [2.44, 5.46, 23.11], [3.42, 2.76, 23.17], [-1.25, 8.77, 23.11], [-0.32, 5.97, 23.08], [0.57, 3.22, 23.02], [-3.07, 6.56, 23.03], [-2.21, 3.84, 23.08], [8.09, 4.4, 23.07], [-5.94, 7.06, 23.11], [4.4, 7.66, 23.07], [1.67, 10.32, 25.23], [-2.22, 3.85, 25.54], [-4.14, 7.26, 25.21], [1.7, 3.81, 25.21], [-0.37, 7.23, 25.24], [5.19, 3.73, 25.2], [3.33, 7.01, 25.23], [7.32, 3.99, 0.1], [-3.95, 4.06, 0.1], [1.69, 0.74, 0.13], [-0.13, 4.01, 0.1], [-2.02, 7.27, 0.14], [3.58, 4.04, 0.13], [1.71, 7.27, 0.1], [1.7, 7.28, 2.37], [7.33, 4.03, 2.36], [-3.93, 4.03, 2.35], [1.66, 0.74, 2.39], [-0.18, 4.02, 2.36], [-2.02, 7.26, 2.4], [3.58, 4.06, 2.39], [3.56, 6.2, 5.46], [1.66, 9.45, 5.49], [-2.07, 2.96, 5.48], [-3.94, 6.2, 5.47], [1.69, 2.94, 5.45], [-0.19, 6.21, 5.51], [5.47, 2.94, 5.5], [5.42, 5.15, 8.58], [3.61, 8.35, 8.49], [-0.24, 1.9, 8.54], [-2.09, 5.13, 8.61], [3.59, 1.91, 8.54], [1.67, 5.08, 8.54], [-0.2, 8.38, 8.64], [7.25, 3.94, 11.75], [-3.88, 3.96, 11.87], [-5.86, 7.31, 11.3], [-0.22, 4.06, 11.84], [-2.34, 7.29, 11.96], [3.49, 4.14, 11.82], [1.75, 7.34, 11.57], [5.32, 4.95, 14.14], [1.58, 8.13, 14.33], [2.47, 5.43, 14.32], [3.44, 2.76, 14.27], [-1.23, 8.7, 14.31], [-0.36, 5.92, 14.4], [0.55, 3.3, 14.41], [-3.11, 6.56, 14.45], [-2.19, 3.9, 14.4], [8.13, 4.36, 14.32], [-5.96, 7.12, 14.28], [4.39, 7.66, 14.35], [3.75, 4.38, 15.74], [0.0, 7.62, 15.83], [0.91, 4.91, 15.85], [1.87, 2.22, 15.79], [-2.81, 8.2, 15.82], [-1.88, 5.47, 15.89], [-0.98, 2.74, 15.84], [-4.71, 6.02, 15.82], [5.6, 6.56, 15.78], [6.56, 3.84, 15.74], [1.87, 9.79, 15.78], [2.81, 7.08, 15.8], [5.3, 4.92, 17.21], [1.56, 8.18, 17.27], [2.49, 5.46, 17.25], [3.44, 2.76, 17.24], [-1.26, 8.72, 17.25], [-0.32, 6.01, 17.29], [0.61, 3.29, 17.27], [-3.15, 6.56, 17.28], [-2.21, 3.83, 17.27], [8.13, 4.37, 17.25], [-5.97, 7.09, 17.25], [4.36, 7.63, 17.26], [3.74, 4.38, 18.7], [-0.01, 7.64, 18.73], [0.93, 4.92, 18.72], [1.87, 2.2, 18.71], [-2.83, 8.19, 18.72], [-1.89, 5.46, 18.73], [-0.96, 2.74, 18.71], [-4.72, 6.01, 18.71], [5.61, 6.55, 18.7], [6.56, 3.84, 18.69], [1.86, 9.8, 18.72], [2.8, 7.09, 18.72], [5.3, 4.92, 20.14], [1.55, 8.18, 20.23], [2.49, 5.47, 20.18], [3.43, 2.76, 20.18], [-1.27, 8.72, 20.18], [-0.32, 6.01, 20.18], [0.61, 3.29, 20.16], [-3.15, 6.56, 20.17], [-2.21, 3.84, 20.16], [8.12, 4.37, 20.17], [-5.97, 7.09, 20.18], [4.36, 7.64, 20.17], [-5.82, 5.1, 1.59], [-0.19, 1.84, 1.58], [-2.05, 5.11, 1.59], [3.58, 1.85, 1.8], [1.69, 5.11, 1.6], [-0.17, 8.37, 1.6], [5.46, 5.12, 1.58], [1.67, 9.44, 3.19], [-2.06, 2.94, 3.17], [-3.94, 6.19, 3.18], [1.69, 2.94, 3.17], [-0.16, 6.18, 3.2], [5.47, 2.95, 3.19], [3.58, 6.22, 3.17], [-3.95, 4.03, 4.68], [-5.84, 7.27, 4.7], [-0.19, 4.04, 4.69], [-2.06, 7.29, 4.71], [3.58, 4.03, 4.71], [1.68, 7.29, 4.7], [7.32, 4.04, 4.68], [3.56, 8.37, 6.2], [-0.2, 1.87, 6.23], [-2.07, 5.12, 6.27], [3.57, 1.87, 6.23], [1.69, 5.11, 6.24], [-0.19, 8.37, 6.32], [5.44, 5.12, 6.25], [-2.11, 2.97, 7.78], [-3.91, 6.23, 7.77], [1.67, 2.95, 7.74], [-0.21, 6.21, 7.82], [5.47, 2.98, 7.8], [3.54, 6.18, 7.76], [1.67, 9.45, 7.79], [-3.93, 4.04, 9.39], [-5.83, 7.29, 9.1], [-0.22, 4.07, 9.4], [-2.08, 7.31, 9.43], [3.53, 4.06, 9.36], [1.69, 7.27, 9.28], [7.3, 4.03, 9.36], [-0.24, 1.9, 10.79], [-2.07, 5.16, 10.91], [3.53, 1.88, 10.78], [1.62, 5.13, 10.82], [1.82, 9.6, 12.22], [5.42, 5.13, 10.83], [3.57, 8.36, 10.73], [-2.02, 2.75, 12.22], [-4.27, 6.18, 12.27], [1.69, 2.83, 12.22], [5.28, 3.0, 12.11], [3.56, 6.32, 12.19], [-0.17, 7.27, 12.48]], "top_of_the_easiest_route_A": [[-0.28, 9.35, 25.7], [5.3, 6.03, 25.63], [-5.94, 5.94, 25.7], [-0.35, 2.76, 25.63], [-2.2, 6.02, 25.65], [3.42, 2.76, 26.13], [1.46, 6.03, 25.7], [3.73, 4.38, 21.62], [-0.01, 7.63, 21.68], [0.94, 4.9, 21.61], [1.87, 2.2, 21.62], [-2.83, 8.19, 21.63], [-1.88, 5.46, 21.58], [-0.97, 2.74, 21.58], [-4.71, 6.03, 21.6], [5.61, 6.57, 21.57], [6.53, 3.84, 21.6], [1.85, 9.8, 21.67], [2.8, 7.1, 21.67], [5.26, 4.99, 23.02], [1.55, 8.18, 23.33], [2.44, 5.46, 23.11], [3.42, 2.76, 23.17], [-1.25, 8.77, 23.11], [-0.32, 5.97, 23.08], [0.57, 3.22, 23.02], [-3.07, 6.56, 23.03], [-2.21, 3.84, 23.08], [8.09, 4.4, 23.07], [-5.94, 7.06, 23.11], [4.4, 7.66, 23.07], [1.67, 10.32, 25.23], [-2.22, 3.85, 25.54], [-4.14, 7.26, 25.21], [1.7, 3.81, 25.21], [-0.37, 7.23, 25.24], [5.19, 3.73, 25.2], [3.33, 7.01, 25.23], [7.32, 3.99, 0.1], [-3.95, 4.06, 0.1], [1.69, 0.74, 0.13], [-0.13, 4.01, 0.1], [-2.02, 7.27, 0.14], [3.58, 4.04, 0.13], [1.71, 7.27, 0.1], [1.65, 7.2, 2.36], [7.28, 3.95, 2.35], [-3.98, 3.95, 2.35], [1.61, 0.67, 2.39], [-0.23, 3.94, 2.35], [-2.08, 7.18, 2.39], [3.53, 3.98, 2.38], [3.46, 6.02, 5.46], [1.58, 9.28, 5.45], [-2.19, 2.76, 5.45], [-4.06, 6.03, 5.46], [1.57, 2.76, 5.46], [-0.29, 6.01, 5.44], [5.32, 2.77, 5.45], [5.27, 4.84, 8.58], [3.4, 8.06, 8.54], [-0.4, 1.6, 8.57], [-2.24, 4.81, 8.52], [3.36, 1.59, 8.57], [1.51, 4.83, 8.54], [-0.37, 8.11, 8.44], [7.01, 3.64, 11.8], [-3.98, 3.68, 11.79], [-6.16, 6.88, 11.58], [-0.34, 3.83, 11.83], [-2.34, 6.92, 11.56], [3.35, 3.78, 11.78], [1.58, 6.76, 11.67], [5.34, 4.96, 14.15], [1.73, 8.26, 14.45], [2.47, 5.5, 14.38], [3.42, 2.83, 14.36], [-1.21, 8.81, 14.42], [-0.28, 6.04, 14.32], [0.6, 3.38, 14.42], [-3.06, 6.65, 14.37], [-2.16, 3.94, 14.31], [8.21, 4.43, 14.3], [-5.9, 7.15, 14.32], [4.44, 7.66, 14.31], [3.77, 4.42, 15.79], [0.04, 7.68, 15.84], [0.93, 4.98, 15.86], [1.89, 2.26, 15.83], [-2.79, 8.25, 15.83], [-1.85, 5.53, 15.82], [-0.95, 2.8, 15.82], [-4.66, 6.05, 15.8], [5.65, 6.58, 15.75], [6.61, 3.91, 15.78], [1.92, 9.86, 15.85], [2.85, 7.12, 15.86], [5.33, 4.96, 17.22], [1.58, 8.22, 17.3], [2.52, 5.5, 17.28], [3.46, 2.79, 17.27], [-1.24, 8.76, 17.28], [-0.3, 6.05, 17.27], [0.63, 3.33, 17.28], [-3.12, 6.59, 17.26], [-2.19, 3.87, 17.24], [8.15, 4.42, 17.26], [-5.93, 7.13, 17.27], [4.4, 7.67, 17.26], [3.76, 4.41, 18.71], [0.01, 7.66, 18.74], [0.94, 4.95, 18.72], [1.88, 2.23, 18.72], [-2.81, 8.21, 18.72], [-1.87, 5.49, 18.71], [-0.95, 2.78, 18.71], [-4.7, 6.03, 18.71], [5.64, 6.58, 18.69], [6.58, 3.87, 18.7], [1.88, 9.83, 18.73], [2.82, 7.12, 18.74], [5.31, 4.94, 20.15], [1.56, 8.19, 20.24], [2.5, 5.48, 20.19], [3.44, 2.77, 20.19], [-1.26, 8.73, 20.19], [-0.31, 6.02, 20.18], [0.62, 3.31, 20.16], [-3.14, 6.57, 20.16], [-2.2, 3.85, 20.15], [8.13, 4.39, 20.17], [-5.96, 7.11, 20.18], [4.38, 7.66, 20.17], [-5.86, 5.04, 1.59], [-0.23, 1.78, 1.58], [-2.09, 5.04, 1.58], [3.52, 1.76, 1.79], [1.65, 5.04, 1.59], [-0.21, 8.3, 1.59], [5.41, 5.05, 1.58], [1.61, 9.35, 3.16], [-2.12, 2.85, 3.16], [-4.0, 6.09, 3.17], [1.63, 2.85, 3.17], [-0.22, 6.08, 3.16], [5.4, 2.86, 3.16], [3.52, 6.13, 3.16], [-4.05, 3.86, 4.68], [-5.93, 7.11, 4.69], [-0.3, 3.85, 4.67], [-2.17, 7.11, 4.7], [3.46, 3.86, 4.7], [1.59, 7.12, 4.68], [7.22, 3.86, 4.67], [3.45, 8.18, 6.22], [-0.32, 1.67, 6.24], [-2.19, 4.92, 6.21], [3.44, 1.67, 6.24], [1.57, 4.92, 6.23], [-0.31, 8.18, 6.17], [5.32, 4.92, 6.24], [-2.25, 2.68, 7.74], [-4.13, 5.92, 7.75], [1.5, 2.68, 7.76], [-0.35, 5.92, 7.74], [5.25, 2.7, 7.74], [3.4, 5.91, 7.76], [1.54, 9.2, 7.74], [-4.11, 3.76, 9.36], [-6.05, 6.98, 9.27], [-0.37, 3.76, 9.37], [-2.31, 6.96, 9.22], [3.38, 3.75, 9.35], [1.49, 6.99, 9.33], [7.14, 3.74, 9.32], [-0.41, 1.53, 10.84], [-2.2, 4.8, 10.8], [3.28, 1.5, 10.81], [1.48, 4.74, 10.79], [-0.63, 8.06, 10.55], [5.27, 4.78, 10.83], [3.34, 8.03, 10.8], [-2.16, 2.54, 12.18], [-4.26, 5.89, 12.26], [1.52, 2.49, 12.29], [5.05, 2.54, 12.23], [3.54, 5.98, 12.18], [0.26, 7.96, 12.74]]}, "notes_on_the_results": {"doubts": ["For Cl in place of Si, with one Si vacancy, at the interface: at its highest point in either direction the two sides have sheared by 0.4 Å, which one defect couldn't do to a wide interface, so that barrier may depend on the cell's width."]}, "run_times": ["search for forms and paths on the learned potential PET-MAD (188 atoms): 13,605 s on 16 vCPUs (AMD EPYC).", "r²SCAN relaxations of forms, paths and saddles in the DFT code, 31 runs (188 atoms): 33 to 290 s each on one H100.", "force constants on the learned potential PET-MAD, from which DFT's optimiser starts, 26 runs (188 atoms): 107 to 708 s each on 8 vCPUs (AMD EPYC, Intel Xeon).", "search for forms and paths on the learned potential PET-MAD, 17 runs (95 to 188 atoms): 2 to 1,965 s each on 8 vCPUs (AMD EPYC, Intel Xeon).", "r²SCAN relaxations of forms, paths and saddles in the DFT code, in which at least one calculation stopped for want of memory: 4,362 s on 8 vCPUs (AMD EPYC 9755).", "r²SCAN single point, with a search for lower electronic states, in the DFT code, 8 runs (188 atoms): 73 to 118 s each on one H100.", "PBEsol stresses of the perfect crystal, for its lattice, in the DFT code (3 atoms): 6 s on 16 vCPUs (AMD EPYC).", "PBEsol single point, with a search for lower electronic states, in the DFT code, 3 runs (188 atoms): 31 to 37 s each on one H100.", "RPBE stresses of the perfect crystal, for its lattice, in the DFT code (3 atoms): 6 s on 16 vCPUs (AMD EPYC).", "RPBE single point, with a search for lower electronic states, in the DFT code, 3 runs (188 atoms): 36 to 39 s each on one H100.", "r²SCAN single point, with a search for lower electronic states, in the DFT code (189 atoms): 73 s on one H200.", "PBEsol single point, with a search for lower electronic states, in the DFT code (189 atoms): 31 s on one H200.", "RPBE single point, with a search for lower electronic states, in the DFT code (189 atoms): 32 s on one H200.", "r²SCAN relaxations of forms, paths and saddles in the DFT code, 3 runs (95 atoms): 232 to 716 s each on 8 vCPUs (AMD EPYC, Intel Xeon).", "r²SCAN single point, with a search for lower electronic states, in the DFT code, 5 runs (95 to 96 atoms): 340 to 510 s each on 8 vCPUs (AMD EPYC).", "PBEsol single point, with a search for lower electronic states, in the DFT code, 3 runs (95 to 96 atoms): 219 to 328 s each on 8 vCPUs (AMD EPYC, AMD EPYC 9755).", "RPBE single point, with a search for lower electronic states, in the DFT code, 3 runs (95 to 96 atoms): 174 to 345 s each on 8 vCPUs (AMD EPYC, AMD EPYC 9755)."]}